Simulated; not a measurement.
{"formula": "Ho5In3", "space_group": "I4/mcm", "property": "orbital make-up of the electronic states", "method": {"name": "r²SCAN, with Löwdin's projections of the states", "program": "our DFT code", "known_error": "In our tests on 61 crystals, our DFT code and VASP agreed within 0.05 eV on a centre and 1 point on a share nine times in ten, but another choice of orbitals often changes a share by 10 to 60% of itself, and typically moves a centre by 0.1 eV, or by 0.3 for an early metal's d and 0.7 for a metal's p."}, "notes": ["Our DFT code projects the states on free atoms' orbitals, made orthogonal by Löwdin's method, and our own script averages over energy, so counts and shares are approximate.", "A shell's centre is the mean energy of the middle 80% of its filled states, over all its element's atoms, and its marks are the means around their 10% and 90% points. Its count includes its share of the bonds, so a formally empty shell has one too.", "Energies are from the Fermi level, and states are counted down to −17 eV. A shell may have gaps between its marks, so its centre is a mean and needn't be a level. Weight in a distant band can pull a mark far out, and the centre too.", "Densities of states are of both spins, and are converged to about 5%, except beside narrow peaks and in dips. Those at the Fermi level are averaged over about 0.1 eV, so beside a steep edge they take in its tail.", "The rest of the states lies in shells that aren't named, such as most elements' outer s, or in no orbital, as between the atoms. Most metals' empty p shells aren't projected on, so their neighbours' counts and shares take in part of that weight.", "The d shell of Ho is wide enough to take in part of the neighbours' states, so its weight in the filled states and at the Fermi level can be too high.", "These states are calculated without spin–orbit coupling, which would split In 5p.", "The remaining notes are on the crystal's structure and ground state.", "Ho is calculated as trivalent, with its 4f electrons held in the core, so their moment and levels are left out. Its PAW file is pslibrary's, regenerated with an added f projector that was set by agreement with VASP."], "structure": {"cell": {"a": 12.127, "c": 5.977}, "sites": [["Ho", "4b", 0, 0.5, 0.25], ["Ho", "16k", 0.0828, 0.2187, 0], ["In", "4a", 0, 0, 0.25], ["In", "8h", 0.1612, 0.6612, 0]], "relaxed_in": "r²SCAN", "starting_structure": "a calculated one from the Materials Project"}, "values": {"filled_shells": {"Ho 5d": {"electrons_per_atom": 2.0, "centre_eV": -1.49, "lower_mark_eV": -4.8, "upper_mark_eV": -0.3}, "In 5s": {"electrons_per_atom": 1.1, "centre_eV": -5.67, "lower_mark_eV": -7.0, "upper_mark_eV": -3.1}, "In 5p": {"electrons_per_atom": 2.6, "centre_eV": -1.67, "lower_mark_eV": -4.0, "upper_mark_eV": -0.5}}, "states_at_the_fermi_level_per_eV_per_atom": 0.68, "mean_states_per_eV_per_atom_in_ranges_from_the_fermi_level": {"−1.5 to 0 eV": 0.88, "−0.3 to 0 eV": 0.55, "0 to 0.3 eV": 0.73, "0 to 1.5 eV": 0.86}, "shares_at_the_fermi_level_percent": {"Ho 5d": 77, "In 5p": 16, "In 5s": 1, "the rest": 6}, "states_at_the_fermi_level_per_eV_per_atom_of_its_element": {"Ho 5d": 0.83, "In 5s": 0.023, "In 5p": 0.28}}, "ground_state": {"method": "r²SCAN", "program": "our DFT code", "energy_above_hull_meV_per_atom": 0, "magnetic_order_without_4f_moments": "none"}, "notes_on_the_results": {"notes": ["Within 1.5 eV of the Fermi level the density of states, per eV and atom and averaged over about 0.1 eV, is highest (1.40) at −0.75 eV. It stays above half of that from −1.28 to −0.33 eV. Within 1.5 eV of the Fermi level it is lowest (0.52) at −0.15 eV."]}, "run_times": {"this_property": ["Our DFT code, r²SCAN single point with density of states (16 atoms, 7×7×7 k-mesh, 12×12×12 k-mesh for the density of states): 64 s on 16 vCPUs (AMD EPYC)."]}}